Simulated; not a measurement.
{"formula": "ZnS", "space_group": "P3m1", "property": "lattice thermal conductivity", "of": {"temperature_K": 300}, "method": {"name": "the phonons' Boltzmann equation with three-phonon, four-phonon and isotope scattering, and wave-like tunnelling between branches, on forces from r²SCAN", "program": "The DFT code, phono3py 4.13 and FourPhonon 1.3, with our own scripts for the force constants", "known_error": "In our test of r²SCAN near 300 K on 44 crystals that are bonded in three dimensions, it lay typically 13% above single crystals' measured values and 50% above polycrystals', and one in ten was off by a factor of 2."}, "notes": ["The conductivity is a mean over directions, for the perfect lattice as it is at 0 K, whether or not that survives to this temperature.", "The force constants were fitted to the forces in 86 randomly displaced supercells, with Born charges found by perturbation theory with r²SCAN.", "The strongest bonds set the cubic forces' share, which says little of a loosely held atom.", "The carriers' medians are weighted by the heat that each mode carries, and that of the free path needn't be the product of the other two. These medians follow whichever modes still carry the heat, so more scattering can raise them.", "Branches are counted from the lowest at each wavevector.", "The phonons' mesh has 507 wavevectors, and a listed mode's share of the heat is that of all its equivalent wavevectors together. The modes nearest Γ also stand for the longer waves that the mesh misses, so their shares, and those of the lowest frequencies, depend on the mesh. The four-phonon rates are sampled at random, so the lifetime and share of a mode that is scattered mostly that way can be far off.", "Tunnelling between branches is in the conductivity, and is left out of the shares of the heat and of the medians.", "The grains' walls are taken to scatter every phonon. The values by axis within one grain have the bulk crystal's tunnelling.", "An element's sites are numbered in the order in which the structure lists them.", "Wavevectors q are in the reciprocal axes of the conventional cell.", "The remaining notes are on the crystal's structure and ground state.", "The gap in r²SCAN is typically 20 to 30% too narrow, by our tests."], "values": {"conductivity_W_per_m_K": 30, "conductivity_by_axis_W_per_m_K": {"a": 32, "b": 32, "c": 25}, "isotopically_pure_conductivity_W_per_m_K": 33, "conductivity_in_100_nm_grains_W_per_m_K": 9.1, "conductivity_by_axis_within_one_100_nm_grain_W_per_m_K": {"a": 10, "b": 10, "c": 7.2}, "frequency_below_which_heat_is_carried_in_100_nm_grains_cm-1": {"50%": 74, "90%": 142}, "percent_of_heat_by_the_lowest_three_branches_in_100_nm_grains": 27, "lattice_thermal_diffusivity_mm2_per_s": 16, "isochoric_heat_capacity_MJ_per_m3_K": 1.91, "heat_carriers": {"median_free_path_nm": 340, "median_speed_km_per_s": 2.7, "median_lifetime_ps": 130, "percent_of_heat_capacity_that_carries_half_the_heat": 0.74}, "frequency_below_which_heat_is_carried_cm-1": {"50%": 48, "90%": 104}, "percent_of_heat_by_frequency_cm-1": {"0 to 40": 28, "40 to 60": 36, "60 to 80": 19, "80 to 100": 7, "100 to 120": 2, "120 to 140": 4, "over 140": 4}, "percent_of_heat_by_branch": {"1": 16, "2": 18, "3": 7, "4": 8, "5": 17, "6": 7, "7 to 48": 28}, "modes_that_carry_the_most_heat": [{"branch": 5, "at": "q = (1/13, 0, 0)", "equivalent_wavevectors": 6, "frequency_cm-1": 43, "speed_km_per_s": 5.1, "lifetime_ps": 250, "percent_of_heat": 7.5}, {"branch": 6, "at": "q = (1/13, 0, 1/3)", "equivalent_wavevectors": 6, "frequency_cm-1": 48, "speed_km_per_s": 5.1, "lifetime_ps": 180, "percent_of_heat": 4.2}, {"branch": 5, "at": "q = (0, 1/13, 1/3)", "equivalent_wavevectors": 6, "frequency_cm-1": 48, "speed_km_per_s": 5.1, "lifetime_ps": 170, "percent_of_heat": 4.1}, {"branch": 2, "at": "q = (0, 1/13, 1/3)", "equivalent_wavevectors": 6, "frequency_cm-1": 26, "speed_km_per_s": 3.0, "lifetime_ps": 370, "percent_of_heat": 3.1}, {"branch": 2, "at": "q = (1/13, 0, 0)", "equivalent_wavevectors": 6, "frequency_cm-1": 22, "speed_km_per_s": 2.7, "lifetime_ps": 390, "percent_of_heat": 3.1}, {"branch": 2, "at": "q = (1/13, 0, 1/3)", "equivalent_wavevectors": 6, "frequency_cm-1": 26, "speed_km_per_s": 3.0, "lifetime_ps": 350, "percent_of_heat": 3.0}, {"branch": 1, "at": "q = (1/13, 0, 0)", "equivalent_wavevectors": 6, "frequency_cm-1": 21, "speed_km_per_s": 2.6, "lifetime_ps": 340, "percent_of_heat": 2.7}, {"branch": 1, "at": "q = (1/13, 0, 1/3)", "equivalent_wavevectors": 6, "frequency_cm-1": 25, "speed_km_per_s": 2.7, "lifetime_ps": 340, "percent_of_heat": 2.2}], "heat_capacity_weighted_anharmonic_linewidth_percent_of_frequency": 1.8, "cubic_forces_at_classical_thermal_displacements_percent_of_harmonic": 21, "four_phonon_percent_of_heat_carrying_phonons_scattering": 17, "tunnelling_percent_of_conductivity": 2}, "measured": ["Measured on ZnS (F-43m): thermal conductivity 27 W/(m K) (300 K).", "Measured on ZnS (wurtzite, P63mc): thermal conductivity 27 W/(m K) (in the basal plane).", "Measured on ZnS (sphalerite, F-43m): thermal conductivity 26.6 W/(m K) (single crystal, 273 K).", "Measured on ZnS (phase not stated): thermal conductivity 27 W/(m K) (grade ZnS(m)).", "Measured on ZnS (phase not stated): thermal conductivity 0.27 W/(cm K) (300 K, pulse method).", "Measured on ZnS (phase not stated): thermal conductivity 27 W/(m K) (polycrystal, CVD, multispectral grade).", "Measured on ZnS (zincblende, F-43m): thermal conductivity 26.4 W/(m K) (273 K, natural mineral)."], "structure": {"cell": {"a": 3.809, "c": 24.933}, "sites": [["Zn", "1a", 0, 0, 0], ["Zn", "1a", 0, 0, 0.2502], ["Zn", "1a", 0, 0, 0.5004], ["Zn", "1b", "1/3", "2/3", 0.125], ["Zn", "1b", "1/3", "2/3", 0.3754], ["Zn", "1b", "1/3", "2/3", 0.7502], ["Zn", "1c", "2/3", "1/3", 0.6252], ["Zn", "1c", "2/3", "1/3", 0.8752], ["S", "1a", 0, 0, 0.0936], ["S", "1a", 0, 0, 0.3439], ["S", "1a", 0, 0, 0.594], ["S", "1b", "1/3", "2/3", 0.2187], ["S", "1b", "1/3", "2/3", 0.4691], ["S", "1b", "1/3", "2/3", 0.8439], ["S", "1c", "2/3", "1/3", 0.7188], ["S", "1c", "2/3", "1/3", 0.9688]], "relaxed_in": "r²SCAN", "starting_structure": "a calculated one from the Materials Project"}, "ground_state": {"method": "r²SCAN", "program": "dft", "energy_above_hull_meV_per_atom": 0, "magnetic_order": "none"}, "notes_on_the_results": {"notes": ["The conductivity would be 22% higher without four-phonon scattering, and 1% lower in the relaxation-time approximation.", "Our own correction for the longest sound waves, which phono3py's mesh samples poorly, gives 14% of the conductivity.", "Tunnelling isn't calculated again for the mean values without four-phonon scattering, with one isotope of each element and in grains, but is held at 0.51 W/(m K).", "By the fitted force constants, the lowest optical mode at Γ is 34 cm⁻¹, moving the atoms mostly perpendicular to c, with 69% of its kinetic energy on Zn (17% on Zn7 and 17% on Zn4) and 31% on S; and the lowest mode of the waves that double the cell, at A, is 18 cm⁻¹, moving the atoms mostly perpendicular to c, with 68% of its kinetic energy on Zn (17% on Zn6 and 15% on Zn8) and 32% on S. Under 40 cm⁻¹ the fit can be off by tens of cm⁻¹, and can hide a weak instability.", "A separate calculation of its harmonic spectrum, by frozen waves, found no imaginary mode at its own wavevectors."]}, "run_times": {"this_property": ["Drawing of randomly displaced supercells: 2 s on 4 vCPUs (Intel Xeon).", "r²SCAN single point, 90 runs: from 9 s (48 atoms, 9 k-points) to 47 s (64 atoms, 9 k-points) on 16 vCPUs (AMD EPYC), summing to 24 min.", "r²SCAN DFPT permittivity and Born charges with their ground state (16 atoms, 98 k-points, further k-points of its own for the field's response): 38 s on 16 vCPUs (AMD EPYC).", "phono3py and FourPhonon, phonon Boltzmann transport with three-phonon scattering and randomly sampled four-phonon processes, after a fit of force constants to given forces (16 atoms, 507 three-phonon q-points): 5.0 min on 16 vCPUs (Intel Xeon).", "Together these used 8.0 vCPU-hours."]}}